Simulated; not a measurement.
{"material": "amorphous SiO₂/largely crystalline HfO₂ with an oxide layer of 75% Mo and 25% In", "family": "dipole layers between amorphous silica and largely crystalline hafnia", "design": {"dopant": "Mo", "codopant": "In", "share": 25}, "added_cations_1e14_per_cm2": {"In": 1.81, "Mo": 5.44}, "method": "Learned potentials made this structure. NEP89 quenched the two films, and PET-MAD relaxed them, and then, with every mass set to 25 u, melted the middle of the stack at 5000 K, held it at 3200 K for 4.5 ps, cooled it to 1400 K in 9 ps and then to 100 K, and relaxed it. r²SCAN at 500 eV (PAW, Γ point, dipole correction) then relaxed it for up to 12 steps, towards 0.12 eV/Å. Atoms tagged 0 stayed where the potentials put them, and those tagged 2 moved as one body. The undoped stacks' and crystalline oxides' values were calculated beforehand in the DFT code, with the same PAW files. A threshold shift is the vacuum step of a blank, which is the same stack with a layer of HfO₂, less this stack's.", "check_against_measurements": "This method missed its check: for six elements, differences between mean shifts were 0.32 V off, where 0.25 was allowed and predicting no change gives 0.44. That supports a large change's direction, and not its size. The other quantities are unchecked. No measured shift was compared for In. No measured shift was compared for Mo.", "limits": "There is no silicon channel, gate metal or fixed charge, and the layer was put at the interface by hand. The potentials have no explicit long-range electrostatics. PET-MAD's energies favour large dipoles more than r²SCAN's do, so it probably exaggerates differences between layers. The slab's free faces can set its gap. The melt's height is fixed by an assumed volume for each oxide, which the added thickness mostly repeats.", "note": "This is one small glass. Its step scatters from glass to glass by 0.6 to 1.2 V, depending on the layer, so only the mean of many is a prediction. A state's shares are as the DFT code divides it among the atoms, and another division would give other shares.", "zero_of_the_shifts": "The blank only adds HfO₂ to HfO₂, which should shift nothing, yet its vacuum step lies 0.26 ± 0.05 V from that of the stack with no layer, for an unknown cause. So the zero of these shifts is unsure by about that much, and those from the blank were mostly more negative than the measured ones.", "threshold_shift_of_all_cells_V": {"mean": -0.289, "standard_error": 0.073, "cells": 125, "mean_from_the_stack_with_no_layer": -0.028}, "r2SCAN": {"vacuum_step_hafnia_less_silica_eV": -1.667, "slab_gap_eV": 2.24, "highest_filled_state_shares": {"Si": 0.0, "O": 0.96, "Hf": 0.03, "In": 0.0, "Mo": 0.0}, "lowest_empty_state_shares": {"Si": 0.0, "O": 0.38, "Hf": 0.04, "In": 0.0, "Mo": 0.58}, "threshold_shift_V": 0.194, "largest_force_left_eV_per_angstrom": 0.073, "dopants": {"In": {"effective_coordination_number": 4.48, "oxygen_bond_angstrom": 2.091, "share_of_its_oxygens_on_Si": 0.22, "share_of_its_oxygens_on_Hf": 0.33}, "Mo": {"effective_coordination_number": 4.02, "oxygen_bond_angstrom": 1.787, "share_of_its_oxygens_on_Si": 0.12, "share_of_its_oxygens_on_Hf": 0.52}}, "Si_O_Si_bridges": 44, "oxygens_on_one_Si": 8, "O_O_bonds": 0}, "structure_from_the_learned_potentials": {"cell_angstrom": [10.5, 10.5, 30.0], "elements": "Si Si O O O O O Si O O Si O O O Si O O O Si O O Si Si O O O O Si O O O O Si O Si O Si O Si O O O O O Si O Si Si Si O O Si Si O O O O O O Si O O O O O Si O Si Si O Si O O O O Hf O Hf Hf Hf O O O O O O Hf Hf Hf O O O Hf Hf Hf O O O O O Hf O O O O Hf Hf O O Hf O Hf O O O Hf Hf O O O Hf Hf O O Hf O Hf Hf O Hf O Hf O O O O O O O O O O O O O O In Mo O O O O Mo O O O O O O O O O O In Mo Mo Mo O O O O O Mo", "tags": "00011101010000001100100100011011000111101101111110000000010110110001011022212212211211211212211211212222111122221212121212111122212211111111222211111111111111111111111111111", "positions_angstrom": [[7.484, 8.54, 5.986], [7.099, 0.85, 5.975], [1.597, 6.34, 5.644], [5.806, 10.167, 11.874], [10.086, 2.164, 17.202], [8.451, 10.305, 11.414], [4.735, 9.194, 8.653], [2.293, 10.278, 10.858], [6.748, 2.186, 5.108], [9.933, 1.977, 10.982], [2.865, 2.581, 6.111], [6.34, 3.605, 7.219], [8.898, 7.745, 6.033], [1.711, 3.65, 5.674], [1.023, 4.974, 6.285], [5.766, 0.5, 6.874], [2.448, 7.052, 12.44], [8.399, 3.942, 12.521], [5.43, 6.338, 5.75], [4.28, 2.982, 5.471], [7.039, 1.947, 11.255], [6.027, 9.98, 8.125], [9.657, 0.68, 7.805], [6.178, 5.228, 16.083], [5.428, 6.012, 7.365], [2.886, 7.628, 7.601], [1.308, 4.886, 7.887], [5.049, 4.474, 10.574], [1.132, 6.34, 10.296], [9.919, 5.189, 6.094], [6.676, 0.188, 9.419], [1.209, 4.572, 12.419], [6.574, 5.019, 8.002], [10.076, 2.051, 8.599], [5.82, 3.424, 5.678], [1.592, 3.192, 9.89], [6.971, 0.359, 10.999], [4.418, 8.533, 13.442], [1.206, 6.163, 11.924], [6.456, 7.503, 5.32], [2.853, 1.009, 9.956], [9.921, 4.52, 9.618], [7.07, 8.876, 7.534], [10.295, 6.543, 12.71], [7.037, 3.122, 12.351], [6.273, 4.876, 9.564], [5.826, 1.597, 14.8], [4.55, 10.048, 12.893], [9.803, 0.334, 10.687], [3.097, 2.569, 7.71], [2.08, 8.963, 5.514], [1.762, 10.338, 6.345], [2.645, 7.499, 5.996], [8.332, 1.097, 6.994], [2.472, 10.2, 7.789], [7.482, 9.965, 5.174], [10.321, 6.966, 8.044], [2.592, 8.903, 10.031], [4.007, 6.961, 5.307], [0.429, 5.71, 9.006], [3.126, 10.367, 12.222], [2.395, 1.121, 5.59], [9.596, 10.256, 9.139], [4.24, 3.242, 9.918], [0.201, 0.15, 6.674], [9.241, 6.435, 6.923], [7.943, 5.784, 7.614], [10.491, 2.991, 9.815], [3.154, 8.936, 8.522], [0.716, 10.262, 11.217], [2.938, 2.501, 9.333], [5.884, 4.93, 5.022], [5.635, 4.173, 22.962], [5.638, 7.674, 22.955], [8.163, 0.68, 23.156], [9.389, 7.432, 21.165], [8.16, 7.678, 23.153], [4.379, 0.673, 24.539], [6.173, 0.629, 20.395], [9.629, 4.176, 24.551], [2.909, 7.67, 23.146], [3.115, 4.111, 20.169], [0.349, 0.445, 19.854], [0.388, 0.686, 22.958], [0.292, 6.406, 17.052], [9.639, 5.425, 20.77], [4.38, 4.171, 24.544], [6.312, 3.259, 17.749], [9.658, 4.257, 17.259], [5.669, 2.425, 24.919], [5.849, 4.13, 19.878], [0.384, 4.174, 22.968], [9.629, 7.677, 24.54], [6.282, 7.795, 20.36], [7.987, 4.176, 20.686], [3.229, 2.419, 24.974], [2.171, 9.402, 21.355], [4.289, 1.023, 20.529], [0.42, 9.428, 24.902], [5.988, 6.574, 18.549], [1.797, 9.424, 23.435], [0.387, 7.672, 22.957], [2.913, 0.677, 23.148], [3.23, 9.421, 24.96], [8.237, 7.98, 19.558], [9.67, 9.538, 18.975], [0.797, 4.174, 20.596], [8.256, 0.396, 19.672], [8.479, 5.932, 24.972], [9.632, 0.678, 24.542], [5.64, 0.684, 22.96], [1.793, 2.424, 23.448], [1.681, 5.93, 21.336], [5.668, 9.425, 24.906], [4.398, 6.672, 20.512], [7.045, 5.926, 23.444], [2.376, 0.754, 20.534], [8.16, 4.177, 23.165], [4.473, 4.386, 17.764], [3.23, 5.926, 24.97], [2.298, 7.604, 20.457], [7.048, 9.428, 23.443], [1.677, 2.408, 21.337], [6.82, 0.652, 15.678], [9.373, 0.95, 21.216], [3.93, 10.104, 16.49], [4.378, 7.671, 24.534], [1.792, 5.921, 23.447], [8.482, 9.427, 24.971], [9.98, 4.711, 13.385], [0.419, 5.928, 24.918], [7.045, 2.428, 23.45], [5.796, 9.363, 19.124], [7.842, 2.927, 16.446], [7.266, 2.243, 21.3], [8.025, 4.072, 18.664], [2.543, 0.952, 18.441], [6.094, 1.471, 18.416], [6.716, 9.432, 21.407], [2.739, 6.257, 18.701], [8.481, 2.426, 24.978], [5.668, 5.925, 24.911], [0.421, 2.423, 24.921], [2.909, 4.173, 23.162], [8.672, 10.171, 17.199], [9.482, 1.077, 14.754], [5.977, 10.057, 17.219], [1.995, 6.306, 17.011], [2.6, 7.802, 16.404], [9.643, 2.94, 20.79], [2.411, 4.968, 15.879], [0.412, 7.891, 19.782], [8.836, 1.266, 16.292], [4.627, 5.686, 13.861], [8.484, 6.197, 17.08], [0.796, 9.61, 17.383], [4.749, 0.681, 14.042], [6.538, 8.205, 16.234], [4.007, 5.626, 11.02], [6.673, 2.505, 13.808], [0.608, 4.267, 18.625], [5.094, 2.612, 15.884], [3.066, 8.86, 18.948], [4.306, 4.434, 15.409], [4.382, 6.838, 12.528], [2.55, 9.887, 17.609], [4.349, 5.062, 19.499], [9.995, 4.423, 15.317], [5.86, 7.178, 11.782], [9.477, 9.407, 21.378], [7.291, 6.14, 21.277], [5.782, 4.046, 11.952], [6.823, 6.631, 16.961]]}, "structure_after_r2SCAN": {"cell_angstrom": [10.5, 10.5, 30.0], "elements": "Si Si O O O O O Si O O Si O O O Si O O O Si O O Si Si O O O O Si O O O O Si O Si O Si O Si O O O O O Si O Si Si Si O O Si Si O O O O O O Si O O O O O Si O Si Si O Si O O O O Hf O Hf Hf Hf O O O O O O Hf Hf Hf O O O Hf Hf Hf O O O O O Hf O O O O Hf Hf O O Hf O Hf O O O Hf Hf O O O Hf Hf O O Hf O Hf Hf O Hf O Hf O O O O O O O O O O O O O O In Mo O O O O Mo O O O O O O O O O O In Mo Mo Mo O O O O O Mo", "tags": "00011101010000001100100100011011000111101101111110000000010110110001011022212212211211211212211211212222111122221212121212111122212211111111222211111111111111111111111111111", "positions_angstrom": [[7.484, 8.54, 5.986], [7.099, 0.85, 5.975], [1.597, 6.34, 5.644], [5.831, 10.392, 11.868], [10.256, 2.151, 17.054], [8.47, 10.342, 11.411], [4.735, 9.194, 8.653], [2.312, 10.295, 10.864], [6.748, 2.186, 5.108], [10.003, 1.98, 10.989], [2.865, 2.581, 6.111], [6.34, 3.605, 7.219], [8.898, 7.745, 6.033], [1.711, 3.65, 5.674], [1.023, 4.974, 6.285], [5.766, 0.5, 6.874], [2.554, 7.127, 12.404], [8.479, 4.043, 12.461], [5.43, 6.338, 5.75], [4.28, 2.982, 5.471], [7.208, 2.051, 11.079], [6.027, 9.98, 8.125], [9.657, 0.68, 7.805], [6.472, 5.342, 16.091], [5.428, 6.012, 7.365], [2.886, 7.628, 7.601], [1.308, 4.886, 7.887], [5.093, 4.427, 10.602], [1.204, 6.366, 10.262], [9.919, 5.189, 6.094], [6.697, 0.204, 9.393], [1.316, 4.639, 12.398], [6.574, 5.019, 8.002], [10.076, 2.051, 8.599], [5.82, 3.424, 5.678], [1.615, 3.204, 9.878], [7.025, 0.448, 10.947], [4.536, 8.662, 13.42], [1.309, 6.221, 11.886], [6.456, 7.503, 5.32], [2.853, 1.01, 9.942], [9.954, 4.532, 9.643], [7.07, 8.876, 7.534], [10.41, 6.62, 12.677], [7.177, 3.132, 12.269], [6.289, 4.863, 9.575], [5.962, 1.658, 14.731], [4.591, 10.186, 12.885], [9.838, 0.343, 10.688], [3.097, 2.569, 7.71], [2.08, 8.963, 5.514], [1.762, 10.338, 6.345], [2.645, 7.499, 5.996], [8.332, 1.097, 6.994], [2.472, 10.2, 7.789], [7.482, 9.965, 5.174], [10.321, 6.966, 8.044], [2.618, 8.914, 10.047], [4.007, 6.961, 5.307], [0.446, 5.722, 9.003], [3.145, 10.433, 12.229], [2.395, 1.121, 5.59], [9.624, 10.258, 9.144], [4.261, 3.219, 9.938], [0.201, 0.15, 6.674], [9.241, 6.435, 6.923], [7.943, 5.784, 7.614], [10.517, 2.994, 9.804], [3.154, 8.936, 8.522], [0.738, 10.253, 11.23], [2.955, 2.502, 9.328], [5.884, 4.93, 5.022], [5.73, 4.22, 22.94], [5.732, 7.72, 22.934], [8.258, 0.726, 23.134], [9.459, 7.472, 21.13], [8.255, 7.725, 23.131], [4.474, 0.72, 24.518], [6.262, 0.684, 20.378], [9.723, 4.222, 24.529], [3.004, 7.717, 23.124], [3.165, 4.186, 20.013], [0.434, 0.493, 19.843], [0.483, 0.733, 22.936], [0.592, 6.485, 16.799], [9.74, 5.467, 20.758], [4.475, 4.218, 24.523], [6.419, 3.317, 17.689], [9.768, 4.207, 17.199], [5.764, 2.472, 24.897], [5.925, 4.163, 19.865], [0.479, 4.22, 22.946], [9.724, 7.723, 24.518], [6.346, 7.85, 20.351], [8.09, 4.222, 20.657], [3.324, 2.466, 24.952], [2.256, 9.424, 21.332], [4.372, 1.039, 20.471], [0.515, 9.475, 24.88], [6.152, 6.589, 18.563], [1.892, 9.471, 23.413], [0.481, 7.719, 22.936], [3.008, 0.723, 23.127], [3.325, 9.468, 24.938], [8.312, 8.032, 19.534], [9.779, 9.592, 18.952], [0.902, 4.221, 20.564], [8.344, 0.441, 19.656], [8.574, 5.978, 24.951], [9.727, 0.724, 24.521], [5.734, 0.73, 22.938], [1.888, 2.47, 23.426], [1.785, 5.99, 21.292], [5.763, 9.471, 24.885], [4.469, 6.734, 20.441], [7.14, 5.973, 23.423], [2.456, 0.789, 20.508], [8.255, 4.223, 23.143], [4.631, 4.497, 17.685], [3.325, 5.973, 24.949], [2.372, 7.652, 20.373], [7.142, 9.475, 23.421], [1.801, 2.464, 21.311], [6.895, 0.705, 15.663], [9.448, 0.997, 21.199], [4.045, 10.33, 16.51], [4.472, 7.718, 24.513], [1.887, 5.967, 23.425], [8.576, 9.474, 24.949], [10.076, 4.79, 13.339], [0.514, 5.975, 24.897], [7.14, 2.474, 23.428], [5.878, 9.404, 19.112], [7.989, 2.94, 16.426], [7.353, 2.292, 21.279], [8.119, 4.084, 18.639], [2.58, 1.095, 18.435], [6.183, 1.547, 18.384], [6.798, 9.484, 21.392], [2.869, 6.382, 18.569], [8.576, 2.473, 24.957], [5.763, 5.972, 24.89], [0.516, 2.47, 24.9], [3.004, 4.219, 23.14], [8.746, 10.209, 17.195], [9.542, 0.969, 14.687], [6.054, 10.124, 17.216], [2.281, 6.503, 16.818], [2.796, 8.084, 16.344], [9.746, 2.98, 20.786], [2.847, 5.264, 15.626], [0.481, 7.927, 19.73], [8.946, 1.25, 16.229], [5.184, 5.989, 13.648], [8.767, 6.24, 17.229], [0.875, 9.704, 17.37], [4.784, 0.815, 14.041], [6.811, 8.274, 16.347], [4.096, 5.589, 11.099], [6.923, 2.377, 13.683], [0.642, 4.304, 18.605], [5.322, 2.812, 15.731], [3.13, 9.022, 18.933], [4.703, 4.664, 15.102], [4.476, 7.034, 12.366], [2.628, 10.04, 17.58], [4.461, 5.114, 19.415], [10.118, 4.475, 15.264], [5.659, 7.607, 11.314], [9.584, 9.448, 21.34], [7.381, 6.195, 21.253], [5.824, 3.966, 11.981], [7.11, 6.699, 17.05]]}, "run_times": ["melt and quench of 2 cells with the learned potential PET-MAD, 64 runs (173 atoms): 3,303 to 6,552 s each on 4 vCPUs (AMD EPYC).", "r²SCAN relaxation, 128 runs (173 atoms): 122 to 1,024 s each on 16 vCPUs (AMD EPYC, Intel Xeon).", "HSE06 single point, 3 runs (173 atoms): 577 to 1,211 s each on 16 vCPUs (AMD EPYC, Intel Xeon)."]}